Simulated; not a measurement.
{"formula": "HfMnIrAl", "space_group": "I-4m2", "property": "relaxed structure and formation energy", "method": {"name": "r²SCAN", "program": "dft", "known_error": "On alloys and other crystals with few anions or none in our tests, it missed measured formation enthalpies by 0.05 eV per atom and volumes by 1.5% on average. Its competing phases and elements may have used any of our builds. Put on one zero, their energies agreed within 0.13 meV per atom in nine of ten, but about one magnetic run in fifty ended in another state."}, "notes": ["A learned potential took the relaxation's first steps, and DFT finished it. No distortion of lower symmetry was looked for, except any that an order of spins or orbitals brings, so the crystal may be unstable against one.", "The values with spin–orbit coupling rest on a further run, with no atom moved and the spins started along c. All the others leave it out.", "The hull is built from a list of measured and predicted phases of these elements, in the same method. Most of those were relaxed by a learned potential and then loosely by DFT, which in a few left the potential's cell as it was.", "In our tests the cohesive energies of 22 transition metals missed by 0.4 eV per atom on average, and a compound carries its elements' errors in proportion.", "Our list of phases has no other structure of this formula, so none was compared.", "Its gap is called direct or indirect in the zone of the magnetic cell, which is 4 times as large as the crystal's primitive cell and folds its bands.", "r²SCAN can choose the wrong magnetic order, or give one to a crystal that really has none."], "caution": "Some of these results are doubtful; see the notes after them.", "values": {"formation_energy_eV_per_atom": -0.716, "energy_above_hull_meV_per_atom": 46, "cohesive_energy_eV_per_atom": 5.79, "band_gap_eV": 0.19, "gap_is_direct": false, "least_direct_gap_eV": 0.26, "density_g_per_cm3": 11.91, "volume_Å3_per_atom": 15.78, "magnetic_order": "antiferromagnetic", "kind_of_order_is_decided_in_this_method": true, "net_moment_μB_per_formula_unit": 0.0, "formation_energy_with_spin_orbit_eV_per_atom": -0.719, "band_gap_with_spin_orbit_eV": 0.13, "dimensions_of_bonding": 3, "is_polar": false, "nearest_neighbours_Å": {"Hf–Ir": 2.74, "Hf–Mn": 2.74, "Mn–Al": 2.74}, "neighbours": {"Hf": "4 Mn at 2.74 Å, 4 Ir at 2.74 Å and 6 Al (2 at 3.04 and 4 at 3.22 Å)", "Mn": "4 Hf at 2.74 Å, 4 Al at 2.74 Å and 6 Ir (2 at 3.04 and 4 at 3.22 Å)", "Ir": "4 Hf at 2.74 Å, 4 Al at 2.74 Å and 6 Mn (2 at 3.04 and 4 at 3.22 Å)", "Al": "4 Mn at 2.74 Å, 4 Ir at 2.74 Å and 6 Hf (2 at 3.04 and 4 at 3.22 Å)"}, "lowest_mixture_of_other_formulas": [{"formula": "HfIrAl", "space_group": "Pnma", "share_of_atoms": 0.75, "formation_energy_eV_per_atom": -1.016, "structure_is_from": "OQMD"}, {"formula": "Mn", "share_of_atoms": 0.25}], "energy_above_that_mixture_meV_per_atom": 46}, "structure": {"cell": {"a": 4.553, "c": 6.09}, "sites": [["Hf", "2a", 0, 0, 0], ["Mn", "2c", 0, 0.5, 0.25], ["Ir", "2d", 0, 0.5, 0.75], ["Al", "2b", 0, 0, 0.5]], "relaxed_in": "r²SCAN", "before_relaxation": {"source": "a calculated one from the Open Quantum Materials Database", "space_group": "F-43m", "cell": {"a": 6.209}, "sites": [["Hf", "4a", 0, 0, 0], ["Mn", "4c", 0.25, 0.25, 0.25], ["Ir", "4d", 0.75, 0.75, 0.75], ["Al", "4b", 0.5, 0.5, 0.5]]}}, "notes_on_the_results": {"notes": ["The crystal's relaxation began in space group F-43m with 4 atoms in the primitive cell, and didn't keep that symmetry.", "The formation energy is relative to hcp Hf, antiferromagnetic δ-Mn (lower in r²SCAN than its usual form), fcc Ir and fcc Al.", "Spin–orbit coupling changes the gap by at most a third, and on average narrows the direct gaps by under a third of the least one, so the bands are taken not to be inverted by it.", "Calculated moments can open a gap as narrow as this crystal's in one that is really a metal, as r²SCAN's do in TaSe₂, though a real gap may also be wider."]}, "run_times": {"relaxation_and_ground_state": ["The learned potential PET-OMat, first guess at the structure, which DFT may not use (4 atoms): 11 s on 4 vCPUs (AMD EPYC).", "r²SCAN single point, 7 runs (spin-polarised): from 6 s (4 atoms, 9×9×9 k-mesh, light settings) to 44 s (8 atoms, 432 k-points, light settings) on 4 vCPUs, summing to 2.6 min.", "r²SCAN single point, 4 runs (spin-polarised): from 12 s (16 atoms, 216 k-points, light settings) to 36 s (8 atoms, 1,728 k-points) on 16 vCPUs, summing to 1.9 min.", "r²SCAN relaxation (4 atoms, 9×9×9 k-mesh, spin-polarised, 5 steps): 26 s on 4 vCPUs (Intel Xeon).", "r²SCAN relaxation, 3 runs (spin-polarised): from 9 s (4 atoms, 15×15×15 k-mesh, 4 steps) to 16 s (8 atoms, 294 k-points, 6 steps) on 16 vCPUs (AMD EPYC), summing to 37 s.", "r²SCAN single point with band energies, 3 runs (16 atoms, 864 k-points, spin-polarised): from 46 s (bands at 63 k-points) to 2.7 min (bands at 33 k-points) on 16 vCPUs, summing to 4.9 min.", "r²SCAN single point with band energies (16 atoms, 75 k-points, bands at 12 k-points, spin-polarised): 65 s on 4 vCPUs (Intel Xeon).", "r²SCAN+SOC single point with band energies, 2 runs (16 atoms, 75 k-points): 36 s (with a search for the band edges over many further k-points) and 43 s (bands at 12 k-points) on 16 vCPUs.", "Together these used 2.6 vCPU-hours."]}}